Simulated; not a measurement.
{"formula": "CsRbCo2Br8", "space_group": "P-1", "property": "band gap", "method": {"name": "HSE06, without phonons or spin–orbit coupling", "program": "dft", "known_error": "In our tests on 44 magnetic insulators of 3d metals, HSE06 missed the measured gap, mostly an edge of absorption, by 0.7 eV on average, and was usually too wide."}, "notes": ["Whether the gap is direct is judged in the zone of the magnetic cell, which is twice as large as the crystal's primitive cell and folds its bands.", "The remaining notes are on the crystal's structure and ground state.", "r²SCAN+U+rVV10 can choose the wrong magnetic order, or give one to a crystal that really has none.", "With a U, an order of the d orbitals can distort a crystal far more than it really does."], "values": {"band_gap_eV": 2.18, "gap_type": "indirect", "least_direct_gap_eV": 2.22, "sizes_of_the_largest_moments_within_atomic_spheres_μB": {"Co": 2.87, "Br": 0.16}}, "structure": {"cell": {"a": 6.92, "b": 7.172, "c": 10.463, "alpha": 90.52, "beta": 108.64, "gamma": 118.84}, "sites": [["Cs", "1a", 0, 0, 0], ["Rb", "1g", 0, 0.5, 0.5], ["Co", "2i", 0.472, 0.7434, 0.2228], ["Br", "2i", 0.1377, 0.9682, 0.6893], ["Br", "2i", 0.2704, 0.8563, 0.3126], ["Br", "2i", 0.3238, 0.6612, 0.9849], ["Br", "2i", 0.4516, 0.4347, 0.3031]], "relaxed_in": "r²SCAN+U+rVV10 (U = 2.3 eV on Co)", "starting_structure": "a calculated one from the Alexandria database"}, "ground_state": {"method": "r²SCAN+U+rVV10", "program": "dft", "energy_above_hull_meV_per_atom": 130, "band_gap_eV": 1.34, "magnetic_order": "antiferromagnetic"}, "notes_on_the_results": {"notes": ["The remaining notes are on the crystal's structure and ground state.", "The crystal's relaxation began in space group R-3 with 12 atoms in the primitive cell, and didn't keep that symmetry."]}, "run_times": {"this_property": ["HSE06 single point with band energies (24 atoms, 12 k-points, bands at 8 k-points, spin-polarised): 1.9 min on 32 vCPUs (Intel Xeon)."]}}